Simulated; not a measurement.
{"formula": "Y2NiRu3", "space_group": "R-3m", "property": "phonon-limited electrical resistivity", "method": {"name": "Harmonic phonons and their coupling to the electrons by linear response in r²SCAN, without spin–orbit coupling, and then the Boltzmann equation, whose result our own script scales to the converged plasma energy", "program": "dft", "known_error": "In our tests it gave 0.35 to 1.6 times the measured resistivities of 37 compounds, and typically 0.85 times."}, "notes": ["The mesh of phonons stands for a supercell 13 Å wide. The electrons' smearing of 0.4 eV, with which the phonons were calculated, can hide a weak charge-density wave. For the sums over the Fermi surface, the phonons and their coupling were interpolated onto a much denser mesh.", "The resistivity that is given without an axis is the inverse of the conductivity's mean over directions, the mean free path is a mean too, and the plasma energy a root mean square.", "In our tests on 20 superconductors, λ in r²SCAN was typically 1.5 times the value inferred from experiment."], "caution": "Some of these results are doubtful; see the notes after them.", "values": {"resistivity_300K_microohm_cm": 37, "resistivity_by_axis_300K_microohm_cm": {"a": 27, "c": 150}, "resistivity_rise_300K_percent_per_K": 0.36, "resistivity_77K_microohm_cm": 6.3, "resistivity_of_8nm_wire_along_best_of_three_axes_300K_microohm_cm": 41, "current_weighted_mean_free_path_300K_nm": 6.8, "drude_lifetime_300K_fs": 11, "electronic_thermal_conductivity_by_wiedemann_franz_300K_W_per_m_K": 20, "plasma_energy_eV": 3.4, "plasma_energy_by_axis_eV": {"a": 4.1, "c": 1.5}, "root_mean_square_fermi_speed_1e6_m_per_s": 0.42, "states_of_both_spins_at_fermi_level_per_eV_per_atom": 0.43, "electron_phonon_coupling_lambda": 0.5, "transport_electron_phonon_coupling": 0.4, "phonon_energy_below_which_half_of_the_transport_coupling_lies_meV": 15, "phonon_energy_below_which_half_of_the_resistivity_at_77K_lies_meV": 14}, "structure": {"cell": {"a": 5.214, "c": 12.998}, "sites": [["Y", "6c", 0, 0, 0.377], ["Ni", "3a", 0, 0, 0], ["Ru", "9d", 0.5, 0, 0.5]], "relaxed_in": "r²SCAN", "starting_structure": "a calculated one from the Materials Project"}, "ground_state": {"method": "r²SCAN", "program": "dft", "energy_above_hull_meV_per_atom": 0, "magnetic_order": "none"}, "notes_on_the_results": {"notes": ["The density of states is averaged over much less than 0.1 eV, and a mean over that range differs from it.", "In μΩ cm, the resistivity is 1207 times the transport coupling, λ_tr, over the square of the plasma energy in eV, times 0.97 for how fully 300 K excites the phonons, and times 0.94 for the rest: the current favours the states that scatter least, and the bands change within kT of the Fermi level. The rise with temperature and the value at 77 K are by Ziman's formula, which at 77 K lay 10 to 80% above the full Boltzmann equation in our tests.", "The wire is a square one along a, the best of three directions at right angles, whose walls scatter every electron diffusely. Wires in other directions may differ: in our two tests on cubic metals, they gave up to 7% more in NiAl, and about twice as much in ReO₃.", "The mean free path isn't scaled to the converged plasma energy, and its convergence with the mesh for the Fermi surface wasn't checked. With an eighth of the points on the mesh for the Fermi surface, the resistivity comes out within 1%, and the wire's differs by 1%. The full mesh's density of states is within 3% of the converged one. The phonons' own mesh wasn't refined. At q = (0, 0, 1.5) and q = (0.5, 0, 0.5) in the reciprocal axes of the cell that is given, where a distortion would double the primitive cell, the phonons are merely interpolated, so an instability there could be missed."]}, "run_times": {"this_property": ["r²SCAN single point, 2 runs (6 atoms): 6 s (108 k-points) and 13 s (1,024 k-points) on 4 vCPUs (Intel Xeon).", "r²SCAN relaxation (6 atoms, 7×7×7 k-mesh, 2 steps): 11 s on 4 vCPUs (Intel Xeon).", "r²SCAN DFPT electron–phonon coupling with its ground state, Boltzmann resistivity and Eliashberg equations (6 atoms, 432 k-points, 16-point q-mesh, 8,192-point fine k- and q-mesh): 19 min on 60 vCPUs (Intel Xeon).", "Together these used 19 vCPU-hours."]}}